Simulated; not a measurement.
{"formula": "GaAs", "space_group": "P6_3mc", "property": "point defect", "of": {"defect": "Mg on Ga's site"}, "method": {"name": "r²SCAN supercell at one k-point, searched from several starting structures in PBEsol, corrected for its size, and set against HSE06's band edges", "program": "VASP 6.6.1, with our DFT code for the band edges and the permittivity, and pydefect 0.10.1 for the correction", "known_error": "Twenty-four acceptors' levels were 0.26 eV from measured ones on average, and mostly too deep; formation energies were 0.5 eV off for Schottky and Frenkel pairs, nearly all in halides, and a like calculation of neutral oxygen vacancies was 0.8 eV off."}, "notes": ["Charges from +1 to −1 were calculated, in a supercell of 48 atoms whose images lie 10.4 Å apart. There, at one mean-value k-point, away from Γ, VASP relaxed eight defect structures with PBEsol, and then, with r²SCAN, the best at each charge that the defect held. A relaxation stops, often at its first step in the second functional, once it is predicted to gain under 4 meV more in the first or 8 meV in the second, and that gain is counted. One that runs out of steps may have up to 50 meV left. The size correction (after Kumagai and Oba) uses a static permittivity of 12.7 to 13.4 by axis.", "Only the nearest neighbours are listed, so longer bonds may be left out."], "structure": {"cell": {"a": 3.994, "c": 6.587}, "sites": [["Ga", "2b", "1/3", "2/3", 0], ["As", "2b", "1/3", "2/3", 0.3739]], "relaxed_in": "r²SCAN", "starting_structure": "a calculated one from the Open Quantum Materials Database"}, "values": {"host_band_gap_eV": 1.34, "stable_charges": [0, -1], "transition_levels": [{"charges": "0/-1", "above_valence_band_eV": 0.04, "below_conduction_band_eV": 1.31, "kind": "shallow acceptor"}], "formation_energy_with_fermi_level_at_valence_band_top_eV": {"0": 0.87, "-1": 0.91}, "formation_energy_with_fermi_level_in_mid_gap_eV": 0.24, "growth_for_these_energies": {"favours_the_defect": "most", "chemical_potentials_from_elements_at_0_K_eV": {"Mg": -1.28, "Ga": -0.82}, "in_equilibrium_with": ["solid Mg₃As₂ from the Materials Project", "solid MgAs₄ from the Materials Project"]}}, "measured": ["Measured on GaAs (zincblende, F-43m): defect level above the valence band 0.028 eV (for Mg, acceptor).", "Measured on GaAs (F-43m): defect level above the valence band 29 meV (for Mg, acceptor, Ga site).", "Measured on GaAs (F-43m): defect level above the valence band 0.028 eV (for Mg, shallow acceptor).", "Measured on GaAs (zincblende, F-43m): defect level above the valence band 0.028 eV (for Mg, acceptor, Ga site).", "Measured on GaAs (F-43m): defect level above the valence band 28.4 meV, or 0.0284 eV (for Mg, acceptor on Ga site)."], "ground_state": {"method": "r²SCAN", "program": "our DFT code", "energy_above_hull_meV_per_atom": 11, "magnetic_order": "none"}, "notes_on_the_results": {"notes": ["Aligned by the mean electrostatic potential, HSE06's valence-band top lies 0.15 eV below r²SCAN's, and its conduction-band bottom 0.25 eV above r²SCAN's, whose gap is 0.94 eV with the supercell's settings. Unless it is said below, a deep level stays put while those edges move, so its depth changes by that edge's shift.", "The level (0/−1) is shallow: no deeper state of its hole was found by a search that began in PBEsol, and a hydrogen-like model with a calculated band mass of 0.47 free-electron masses binds it by roughly 0.039 eV.", "At a charge of −1, it has 4 As at 2.53 Å, where Ga had 4 As at 2.45 Å.", "With the Fermi level less than 0.43 eV below the conduction-band bottom its energy is below zero, so it would form until it had pushed the Fermi level back.", "The remaining notes are on the crystal's structure and ground state.", "The crystal lies 11 meV per atom above another structure of this formula, a measured one (COD 9008845) in space group F-43m.", "At its size, the gap in r²SCAN is typically 20 to 40% too narrow, by our tests, and can be under half the real one."]}, "run_times": {"this_property": ["Our DFT code, r²SCAN single point (4 atoms, 144 k-points): 5 s on 4 vCPUs (AMD EPYC).", "Our DFT code, HSE06 single point with band energies (4 atoms, 196 k-points, bands at 1 k-point): 20 s on 16 vCPUs (AMD EPYC).", "Our DFT code, r²SCAN single point with band energies (4 atoms, 320 k-points, bands at 4 k-points): 7 s on 4 vCPUs (AMD EPYC).", "Our DFT code, r²SCAN DFPT Γ-point phonons, permittivity and Born charges with their ground state (4 atoms, 320 k-points, 1,152-point k-mesh for the density and further k-points of its own for the field's response): 88 s on 4 vCPUs (AMD EPYC).", "pydefect, finite-size charge corrections, 7 runs: 2 to 3 s each on 4 vCPUs, summing to 20 s.", "Its runs, timed or not, include those on the perfect crystal, and any on an element, but not those behind its hull of competing phases."]}}